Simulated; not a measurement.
{"formula": "MnSc2ZrS6", "space_group": "R3", "property": "refractive index and optical absorption", "method": {"name": "r²SCAN by independent particles, moved to HSE06's gap, without excitons, local fields, phonons or spin–orbit coupling", "program": "dft", "known_error": "We have no test on magnets, and in our tests on 54 other crystals with direct gaps over 1.2 eV, it missed the refractive index measured below the gap by 3% on average."}, "notes": ["In a magnet one shift for all transitions is crude, and those within an ion's own shell, which colour many such crystals, are missing.", "The onsets share the error of HSE06's gap. In our tests on eight chalcogenides of divalent manganese, HSE06 missed the measured gap by 0.3 eV on average, and was about 1 eV too narrow in the one oxide.", "The remaining notes are on the crystal's structure and ground state.", "r²SCAN can choose the wrong magnetic order, or give one to a crystal that really has none."], "caution": "Some of these results are doubtful; see the notes after them.", "values": {"refractive_index_at_long_wavelengths": 2.76, "electronic_permittivity": 7.63, "refractive_index_at_589_nm": 3.17, "refractive_index_at_589_nm_by_polarisation": {"across c": 3.14, "along c": 3.23}, "birefringence_at_long_wavelengths": 0.031, "birefringence_at_589_nm": 0.095, "abbe_number": null, "onset_of_direct_absorption_at_1_per_μm_eV": 2.4, "onset_above_band_gap_eV": 0.13, "onset_of_direct_absorption_at_10_per_μm_eV": 2.48, "direct_absorption_at_589_nm_per_μm": 0, "efficiency_of_an_ideal_solar_cell_0.5_μm_thick_by_direct_absorption_percent": 13.6}, "structure": {"cell": {"a": 6.429, "c": 17.606}, "sites": [["Mn", "3a", 0, 0, 0], ["Sc", "3a", 0, 0, 0.1949], ["Sc", "3a", 0, 0, 0.6965], ["Zr", "3a", 0, 0, 0.5048], ["S", "9b", -0.0028, 0.3084, 0.6009], ["S", "9b", 0.006, 0.6918, 0.1]], "relaxed_in": "r²SCAN", "starting_structure": "a calculated one from the Alexandria database"}, "ground_state": {"method": "r²SCAN", "program": "dft", "energy_above_hull_meV_per_atom": 56, "magnetic_order": "antiferromagnetic"}, "notes_on_the_results": {"notes": ["Every transition is moved up by 0.82 eV, which makes the least direct gap 2.38 eV, as in HSE06. The band gap in HSE06 is 2.26 eV, and without phonons nothing is absorbed between the two.", "The transition across r²SCAN's least direct gap is weak: its Kane energy 2|p|²/m is 0.19 eV, as a mean over polarisations (0.25 across c and 0.05 along c). The first transition at that point whose mean Kane energy is 1 eV or more lies 1.70 eV higher. But absorption is strong just above that gap, so the transition across the least direct gap doesn't describe the edge.", "The polarisations' onsets lie close together: their spread, from where one reaches 1 per μm to where all do, is 0.02 eV.", "Up to 9 eV, the mean ε₂, smoothed by 0.1 eV, has peaks of 5.2 at 2.7 eV, 9.5 at 4.2 eV and 7.6 at 7.0 eV.", "The mean index rises by 0.7091 from 656 to 486 nm, for an Abbe number of 3.1, which doesn't count, since the crystal absorbs at or near those wavelengths.", "Sunlight (AM1.5G) offers 9.5 mA/cm² above the band gap of 2.26 eV, of which a film 500 nm thick on a mirror, with no reflection at its front, absorbs 7.6 by direct transitions. With only the radiative loss of a perfect absorber with that gap, a film's efficiency would be 13.6%.", "The order of its spins splits polarisations that the given structure makes alike, so the spread of the onsets is unsure, and the birefringence may owe something to that order.", "The remaining notes are on the crystal's structure and ground state.", "Without a U, the gap in r²SCAN of a compound with moments on an open d shell can be several times too narrow."]}, "run_times": {"this_property": ["HSE06 single point with band energies (20 atoms, 18 k-points, bands at 9 k-points, spin-polarised): 1.9 min on 16 vCPUs (AMD EPYC).", "r²SCAN single point with independent-particle optics (20 atoms, 108 k-points, 205 bands, k·p interpolation between the k-points, spin-polarised): 3.4 min on 16 vCPUs (AMD EPYC).", "r²SCAN single point with independent-particle optics (20 atoms, 108 k-points, 1 k-point for the optics, 73 empty bands, spin-polarised): 55 s on 16 vCPUs (AMD EPYC).", "Together these used 1.7 vCPU-hours."]}}